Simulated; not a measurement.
{"formula": "Y6Ru5Au", "space_group": "Immm", "property": "Mössbauer parameters", "of": {"nucleus": "197Au"}, "method": {"name": "r²SCAN", "program": "dft", "known_error": "Those of linear gold(I) were 11 to 38% too small, and those of square-planar gold(III) up to 1.9 mm/s off, most of all where the measured one is near zero."}, "notes": ["Spin–orbit coupling is left out, which can move the gradients at and beside Au. In our tests it moved some heavy elements' by next to nothing, and Bi's in Bi₂Se₃ by over half.", "The line was fitted to shifts from −1.47 to +2.45 mm/s, so one outside that range may be further off."], "structure": {"cell": {"a": 4.839, "b": 6.879, "c": 14.454}, "sites": [["Y", "4g", 0, 0.2401, 0], ["Y", "8l", 0, 0.2552, 0.3298], ["Ru", "2b", 0, 0.5, 0.5], ["Ru", "4i", 0, 0, 0.1662], ["Ru", "4j", 0.5, 0, 0.3339], ["Au", "2c", 0.5, 0.5, 0]], "relaxed_in": "r²SCAN", "starting_structure": "a guess, made by putting other elements into another crystal's structure, and relaxing or resizing it with learned potentials"}, "values": {"sites": {"Au": {"isomer_shift_mm_per_s": null, "quadrupole_splitting_mm_per_s": 0.63, "Vzz_1e21_V_per_m2": 5.92, "asymmetry": 0.02, "Vzz_axis": "along b"}}}, "ground_state": {"method": "r²SCAN", "program": "dft", "energy_above_hull_meV_per_atom": 17, "magnetic_order": "none"}, "notes_on_the_results": {"notes": ["The parameters are for atoms at rest. Velocities are for the γ ray of 77.3 keV. The splitting has the sign of eQVzz, for the ground level's tabulated quadrupole moment Q of +547 mb (Stone, IAEA, INDC(NDS)-0833, 2021).", "At Au the isomer shift comes out as +6.03 mm/s.", "By Löwdin's projections in the DFT code, Au's d orbitals hold 9.56 electrons, and dxy + dx²−y² − (dxz + dyz)/2 − dz² is −0.01, with z along the axis of Vzz. These counts move charge from anions to cations, so they compare only between sites with like neighbours, and to about 0.03 electron. A positive imbalance makes Vzz more positive, but uneven p orbitals, which aren't counted, often outweigh it.", "The isomer shift is against a source in Pt, from the density at the nucleus by a straight line that is fitted to the measured shifts of 12 sites. It misses those by nearly a fifth of their range, so the shift isn't given as a value."]}, "run_times": {"this_property": ["r²SCAN single point with electric field gradients (12 atoms, 960 k-points): 89 s on 4 vCPUs (Intel Xeon).", "r²SCAN single point with electric field gradients on a coarser k-mesh as a check (12 atoms, 432 k-points): 29 s on 4 vCPUs (Intel Xeon).", "r²SCAN single point (12 atoms, 432 k-points): 16 s on 16 vCPUs (AMD EPYC).", "Together these used 12 vCPU-minutes."]}}